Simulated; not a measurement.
{"film": "amorphous In–Ga oxide (In:Ga = 2:1)", "defect": "one H in an oxygen vacancy", "method": "Plane-wave PAW DFT in VASP 6.6.1, with the potentials In_d, Ga_d_GW, Zn, O and H, at 450 eV, in a periodic amorphous cell of about 72 metal atoms, made self-consistent at the one k-point (¼, ¼, ¼). Each run begins with a rough one in PBEsol, which in a charged cell gives a BRMIX warning, as it starts from neutral atoms. Every run is a single point at a structure that r²SCAN relaxed in our DFT code, in a cell that a learned potential had quenched. A defect's structure is a minimum from a search about one site. It needn't be the lowest there, nor its charge the stable one. The cell has one defect for about 100 O, and a uniform background cancels any charge. Its O are matched to the perfect film's by the least movement, which also names any vacant site, and a distance from the defect is from the nearest of that site and its H. r²SCAN and LAK are meta-GGAs, and HSE06 is a screened hybrid. A hyperfine coupling, as ESR or ENDOR sees it, is between the cell's one unpaired electron and a nucleus, with the atoms at rest, scalar relativity and no spin–orbit coupling. It has an isotropic (Fermi contact) part and a dipolar one, and its principal values include both. The core's polarisation is included for O, and left out for the metals. The nuclear g-factors are 5.586 for ¹H, −0.758 for ¹⁷O, 1.231 for ¹¹⁵In, 1.344 for ⁶⁹Ga and 0.350 for ⁶⁷Zn, from PySCF's table. An atom's spin is that within its own sphere, so the atoms' spins add up to less than one, and H's small sphere holds only about 37% of a neutral H atom's. The spread is the share of the atoms over which the spin lies, by the participation ratio of their spins' sizes. The pattern's standard deviation is that in field of all the ESR lines together, resolved splittings included, from the couplings of all the cell's In, Ga and H, taken as those isotopes, over all directions, at a g of 2 and in a much greater field. It isn't one line's width, and where one nucleus gives most of it, ESR may see separate lines. In, Ga and Zn count as bonded to O within 2.65, 2.35 and 2.5 Å, and to H within 2.45, 2.2 and 2.25, and H to O within 1.3.", "film's_making": "The film is modelled by 8 cubic, periodic and stoichiometric cells of 180 atoms, with no surface and no hydrogen of their own. A learned potential cooled each from a melt, at 10 K/ps from 1,900 to 700 K, at no pressure. r²SCAN relaxed the cells to zero pressure, though a cube keeps a shear stress of about 1 GPa, and aged them: it put a vacancy (neutral, and +2) or a proton at each O, or a hydride beside each metal atom, relaxed, undid that and relaxed again, and kept any form that was over 0.04 eV lower with no O–O or metal–metal bond. A wider search can still find lower ones. A sputtered or ALD film isn't made so, and its structure may differ.", "known_errors": "Such a form is almost never the stable one, and many sites have none. Of about 2,100, 99% lay over the mean of the two neighbouring charges in HSE06, and a neutral H atom by 1.7 to 3.2 eV. In eight small radicals in r²SCAN, each element's largest principal values were on average within 3% of those of PySCF with all electrons. In another, whose spin lies in a p orbital of O, r²SCAN's isotropic part there was 50% too large, and HSE06's 4%. At a Zn with spin in its d shell, the core's term that is left out can exceed the isotropic coupling. In six defects' cells in r²SCAN, four k-points moved the largest isotropic coupling by at most 3%, though in three the gap closed, so a larger cell, which wasn't tried, might not hold the electron so. LAK's and HSE06's values are at r²SCAN's structure, and would differ at their own. No second code has repeated a film.", "lab_check": "Against the largest principal values at ten nuclei, of interstitial Zn in ZnSe, H in CaF₂, muonium in MgO and the radicals ZnH, GaO and InO, HSE06's median miss was 5%, with eight within 30%, which passes our bars of 15% and three quarters. r²SCAN's was 5%, and LAK's 6%. But the only Ga and In among them, in GaO and InO, were 46 and 68% too small in HSE06, 30 and 44% in r²SCAN, and 10 and 12% in LAK. We found no measured coupling of a vacancy, or in a film.", "series": "Hyperfine couplings: single H atoms in oxygen vacancies in amorphous In–Ga oxide (In:Ga = 2:1)", "cell": {"name": "cell 3, site 81", "atoms_with_no_defect": "In48 Ga24 O108", "side_Å": 13.19, "film's_density_g/cm³": 6.44}, "charge": "0", "hydrogen_is": "H on metal", "metals_about_the_vacant_site_in_the_perfect_film": "In2Ga2", "atoms_within_4_Å_of_the_defect_or_described_below,_by_their_numbers_in_this_cell,_xyz_in_Å": "the vacant site: 0.49 0.20 -0.23; H 179: 0.00 0.00 0.00; Ga 58: -1.57 0.19 -0.26; Ga 54: 1.47 0.13 1.43; In 7: 2.07 1.45 -1.16; O 131: 1.70 -1.81 0.43; In 19: 1.18 -1.94 -1.59; O 178: -2.00 1.42 1.10; O 86: -1.77 0.50 -2.06; O 102: 1.12 1.88 1.93; O 119: 2.81 -0.49 -1.70; O 151: 0.54 -0.94 2.68; O 95: -2.69 -1.20 0.12; O 88: 0.70 2.21 -2.51; Ga 69: -0.70 2.47 2.03; O 72: 0.60 -0.62 -3.40; O 87: 3.31 0.12 1.46; Ga 67: 0.91 -2.66 1.92; O 137: -0.69 -2.62 -2.08; Ga 64: -0.46 1.26 -3.59; O 129: -0.41 3.66 0.65; In 3: 3.96 -1.44 0.19; O 113: -0.57 -3.58 1.57; In 14: 1.65 2.47 3.93; O 170: 2.62 3.47 -1.17", "about_this_form": ["A wider search in r²SCAN has since found a lower form at this site and charge.", "In r²SCAN this form's highest filled level lies over the conduction edge or within 0.3 eV of it, so in a larger cell the band may take its electrons."], "electrons": "one more than O²⁻, OH⁻, H⁻ and H₂ need", "spin's_spread": {"r²SCAN": 0.041, "LAK": 0.036, "HSE06": 0.034}, "atom_with_the_most_spin_in_its_sphere": {"r²SCAN": "In 7", "LAK": "In 7", "HSE06": "In 7"}, "nuclei,_which_are_any_H_and_the_atoms_with_the_most_spin_or_contact_density": [{"nucleus": "¹H of atom 179", "neighbours_(and_how_many_O_each_metal_has)": "Ga at 1.60 Å (3 O), Ga at 2.05 Å (4 O); nearest O at 2.52 and 2.69 Å", "spin_in_s,_p_and_d": {"r²SCAN": "0.009 0.003 0.000", "LAK": "0.007 0.003 0.000", "HSE06": "0.008 0.003 0.000"}, "isotropic_coupling_MHz": {"r²SCAN": 34.5, "LAK": 26.8, "HSE06": 30.3}, "principal_values_MHz": {"r²SCAN": [27.3, 28.1, 47.9], "LAK": [19.0, 20.0, 41.5], "HSE06": [22.5, 23.5, 44.9]}}, {"nucleus": "¹¹⁵In of atom 7", "neighbours": "O at 2.07, 2.10 and 2.14 Å; nearest metal Ga at 2.98 Å", "from_the_defect_Å": 2.22, "in_the_perfect_film": "O at 2.05, 2.06, 2.11, 2.26 and 2.41 Å; nearest metal Ga at 2.97 Å", "moved_from_there_Å": 0.3, "spin_in_s,_p_and_d": {"r²SCAN": "0.139 0.076 0.008", "LAK": "0.152 0.087 0.004", "HSE06": "0.166 0.077 0.011"}, "isotropic_coupling_MHz": {"r²SCAN": 4475, "LAK": 4727, "HSE06": 4789}, "principal_values_MHz": {"r²SCAN": [4393, 4396, 4636], "LAK": [4633, 4637, 4912], "HSE06": [4699, 4703, 4965]}}, {"nucleus": "¹⁷O of atom 119", "neighbours_(and_how_many_O_each_metal_has)": "In at 2.14 Å (3 O), In at 2.17 Å (6 O), In at 2.18 Å (5 O), In at 2.41 Å (6 O)", "from_the_defect_Å": 2.83, "in_the_perfect_film": "In at 2.06 Å (5 O), In at 2.15 Å (6 O), In at 2.20 Å (6 O), In at 2.36 Å (6 O)", "moved_from_there_Å": 0.09, "spin_in_s,_p_and_d": {"r²SCAN": "0.009 0.072 0.000", "LAK": "0.009 0.077 0.000", "HSE06": "0.010 0.075 0.000"}, "isotropic_coupling_MHz": {"r²SCAN": -85, "LAK": -86, "HSE06": -90}, "principal_values_MHz": {"r²SCAN": [-71, -71, -113], "LAK": [-72, -72, -113], "HSE06": [-75, -75, -120]}}, {"nucleus": "¹⁷O of atom 170", "neighbours_(and_how_many_O_each_metal_has)": "Ga at 1.87 Å (4 O), In at 2.10 Å (3 O), In at 2.22 Å (6 O), In at 2.56 Å (6 O)", "from_the_defect_Å": 4.02, "in_the_perfect_film": "Ga at 1.89 Å (4 O), In at 2.11 Å (5 O), In at 2.21 Å (6 O), In at 2.41 Å (6 O)", "moved_from_there_Å": 0.44, "spin_in_s,_p_and_d": {"r²SCAN": "0.005 0.043 0.000", "LAK": "0.005 0.047 0.000", "HSE06": "0.005 0.045 0.000"}, "isotropic_coupling_MHz": {"r²SCAN": -44.3, "LAK": -44.9, "HSE06": -45.6}, "principal_values_MHz": {"r²SCAN": [-35.7, -35.8, -61.5], "LAK": [-36.1, -36.4, -62.2], "HSE06": [-36.3, -36.5, -64.0]}}, {"nucleus": "⁶⁹Ga of atom 54", "neighbours": "O at 1.84, 1.86, 1.88 and 2.19 Å; H at 2.05 Å; nearest metal Ga at 2.88 Å", "from_the_defect_Å": 1.93, "in_the_perfect_film": "O at 1.84, 1.85, 1.85 and 1.89 Å; nearest metal Ga at 3.03 Å", "moved_from_there_Å": 0.21, "spin_in_s,_p_and_d": {"r²SCAN": "0.019 0.021 0.009", "LAK": "0.016 0.020 0.010", "HSE06": "0.019 0.022 0.010"}, "isotropic_coupling_MHz": {"r²SCAN": 365, "LAK": 323, "HSE06": 351}, "principal_values_MHz": {"r²SCAN": [346, 347, 401], "LAK": [302, 304, 364], "HSE06": [332, 333, 388]}}, {"nucleus": "⁶⁹Ga of atom 58", "neighbours": "O at 1.83, 1.85 and 1.88 Å; H at 1.60 Å; nearest metal Ga at 3.10 Å", "from_the_defect_Å": 1.6, "in_the_perfect_film": "O at 1.84, 1.86, 1.87 and 1.87 Å; nearest metal Ga at 3.11 Å", "moved_from_there_Å": 0.21, "spin_in_s,_p_and_d": {"r²SCAN": "0.018 0.024 0.003", "LAK": "0.020 0.025 0.002", "HSE06": "0.019 0.024 0.003"}, "isotropic_coupling_MHz": {"r²SCAN": 356, "LAK": 368, "HSE06": 356}, "principal_values_MHz": {"r²SCAN": [340, 341, 387], "LAK": [352, 352, 400], "HSE06": [340, 340, 387]}}, {"nucleus": "¹¹⁵In of atom 14", "neighbours": "O at 2.13, 2.14, 2.16, 2.19 and 2.23 Å; nearest metal Ga at 3.02 Å", "from_the_defect_Å": 4.88, "in_the_perfect_film": "O at 2.12, 2.13, 2.15, 2.19 and 2.25 Å; nearest metal Ga at 3.10 Å", "moved_from_there_Å": 0.13, "spin_in_s,_p_and_d": {"r²SCAN": "0.006 0.002 0.001", "LAK": "0.005 0.003 0.001", "HSE06": "0.005 0.002 0.001"}, "isotropic_coupling_MHz": {"r²SCAN": 175, "LAK": 139, "HSE06": 141}, "principal_values_MHz": {"r²SCAN": [172, 172, 180], "LAK": [136, 136, 145], "HSE06": [138, 138, 146]}}], "ESR_pattern's_standard_deviation_mT": {"whole": {"r²SCAN": 460.8, "LAK": 486.2, "HSE06": 492.6}, "without_the_nucleus_that_adds_most": {"r²SCAN": 36.2, "LAK": 29.8, "HSE06": 31.3}}, "run_times": ["r²SCAN single point with spin, and hyperfine couplings, in VASP (180 atoms): 2,161 s on 16 vCPUs (AMD EPYC).", "LAK single point with spin, and hyperfine couplings, in VASP (180 atoms): 3,976 s on 16 vCPUs (AMD EPYC).", "HSE06 single point with spin, and hyperfine couplings, in VASP (180 atoms): 3,134 s on 32 vCPUs (Intel Xeon)."]}